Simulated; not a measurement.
{"what": "The passage of one W atom through monolayer InSe with one Se vacancy in the upper face.", "series": ["Metals through monolayer InSe with one Se vacancy in the upper face (the metal changes)", "W through openings in monolayer InSe (the opening changes)", "W through sheets with one chalcogen vacancy in the upper face (the sheet changes)"], "method": "Plane-wave PAW DFT in our DFT code, with a smooth cutoff about 450 eV, Gaussian smearing of 0.01 eV, a dipole correction and a search for lower electronic states at each minimum and top. Structures, and every value that names no other method, are from r²SCAN+rVV10 on Γ alone, at its own lattice constant. The values of HSE06+rVV10, rev-vdW-DF2, RPBE are single points at those structures, and not their own minima or saddles. HSE06's rVV10 has our DFT code's own fitted damping. RPBE has no dispersion. Each value under energies includes the change that r²SCAN+rVV10 gave on a Γ-centred 3×3 k-mesh. The periodic cell is neutral, with one guest, and the sheet free-standing, with no substrate, metal film or field. Energies are static, with no zero-point or thermal terms, and with collinear spin and no spin–orbit coupling.", "search": "The learned potential PET-MAD-S 1.6 proposed the structures: it dropped the atom on up to ten spots of each face (or of one, where they're alike) and put it at 16 random places in the sheet, all within 2.9 Å of the defect's middle, and relaxed 8 ways through, of which 1 had its minima relaxed in DFT. The minima and tops given here were then relaxed in r²SCAN+rVV10, with every atom free and the cell fixed, the tops by a climbing elastic band. The atom was also dropped into the widest channel in r²SCAN+rVV10 itself. The path is the lowest over all those hops, which may be joined through copies by symmetry. Hops that looked far lower than the highest weren't climbed. No path was tried on which the atom stays behind in place of one of the sheet's, so a lower route may exist.", "lab_check": "The barriers are unchecked, as we found no measured one for a metal's passage through a known opening. Against related measurements, mostly on supported sheets or bulk crystals, r²SCAN+rVV10 missed two of our marks. Taking a top under the free atom's energy plus 0.3 eV as passable, it gave 4 of 5 reported outcomes (3 of them inferred with DFT's help), but not the only one that was blocked, Au at bilayer silica. For K on graphene it gave a binding 46% (0.46 eV) stronger, and a height just over 7% lower, than those on graphite, against marks of 25% and 7%. It met our marks on 6 bond lengths in graphene's holes (1.2% off on average; 4 are EXAFS fits of N-doped carbon powders) and on adatoms' sites and magnetism (5 of 6 right, but not Co's site).", "known_errors": "The search can miss a lower path or minimum. A second one, with other random starts and twice the effort, moved 5 of 58 random cases' barriers by over 0.1 eV: one down by 0.4 eV (53%), and four up by 8 to 14%. Another learned potential led DFT to a barrier over 0.1 eV lower in 2 of 27 (by 4 to 5%), and to such a deeper minimum in 1 of 28 (by 7% of its binding). Cells about twice as large moved 10 barriers by 0.05 eV on average (1.5% of their mean, but 45% of the smallest), and their binding energies by up to 7%, though the cases that depend most on the k-mesh weren't among them. In 4 cases VASP, on the same structures, differed by up to 0.02 eV in the barrier (at most 8%) and up to 0.13 eV in the binding energy (29% of that one).", "definitions": "A minimum counts if the guest has pulled none of the sheet's atoms from its place and lies within 3.7 Å of the defect's axis, or else only where no other was found. A landing is the lowest such one that an atom dropped from that side relaxed into, which can lie within the sheet, or at which the proposed paths stopped at over 3.2 Å from the middle on that side, if the way from there has the same top. A barrier is the path's top over that landing, so it leaves out the energy to get away again afterwards. The binding energy is the free atom's and the empty sheet's, less that of the deepest minimum that counts, which needn't lie on the path. A height is over the sheet's middle plane, as that lies about the atom. The solid metal is bcc W. An atom is out of its place if it has lost over half of its bonds or, except at a landing, if the guest has taken its site. Such exchanges weren't searched for, and can lie much deeper.", "doubts": ["Some of these results are doubtful; see the notes after them."], "empty_sheet": {"cell": "In32Se31", "unstrained_lattice_constant_A": 4.007, "faces_are_alike": false, "widest_straight_channel_radius_to_the_nuclei_A": 2.16, "cell_moment_muB": {"r²SCAN+rVV10": 0.0, "HSE06+rVV10": 0.0, "rev-vdW-DF2": 0.0, "RPBE": 0.0}, "highest_filled_and_lowest_empty_level_from_the_upper_vacuum_eV": {"r²SCAN+rVV10": [-5.92, -4.2], "HSE06+rVV10": [-6.11, -4.07]}, "about": "This is the lowest form that was found from starts near the plain cut. One whose atoms have hopped to other sites could be lower.", "largest_move_as_the_opening_relaxed_A": 0.35}, "free_atom_moment_muB": {"r²SCAN+rVV10": 6.0, "HSE06+rVV10": 6.0, "rev-vdW-DF2": 6.0, "RPBE": 6.0}, "outcome": "A trap lies on the path, out of which the atom has to climb about 3.6 eV in r²SCAN+rVV10, more than the barrier from above. On the way from below the atom meets a trap, out of which it has to climb about 2.8 eV in r²SCAN+rVV10, more than the barrier from that side. The highest hop stays outside the sheet, on one face, so the crossing itself is easier than the barrier. In r²SCAN+rVV10 the cell's moment is 4 μB at the upper landing and 2 at the top, so the barrier assumes that the spin changes freely on the way. In r²SCAN+rVV10 the opening holds the atom 4.4 eV more tightly than the perfect sheet does, so getting away costs more than passing.", "energies": {"barrier_from_above_eV": {"r²SCAN+rVV10": 1.52, "HSE06+rVV10": 1.69, "rev-vdW-DF2": 0.4, "RPBE": 0.39}, "barrier_from_below_eV": {"r²SCAN+rVV10": 0.65, "HSE06+rVV10": 0.77, "rev-vdW-DF2": 0.23, "RPBE": 0.15}, "binding_energy_eV": {"r²SCAN+rVV10": 5.64, "HSE06+rVV10": 5.82, "rev-vdW-DF2": 5.85, "RPBE": 4.91}, "top_over_the_free_atom_eV": {"r²SCAN+rVV10": -1.71, "HSE06+rVV10": -1.64, "rev-vdW-DF2": -2.95, "RPBE": -2.13}, "top_over_the_deepest_minimum_eV": {"r²SCAN+rVV10": 3.93, "HSE06+rVV10": 4.18, "rev-vdW-DF2": 2.9, "RPBE": 2.78}, "deepest_minimum_over_the_solid_metal_eV": {"r²SCAN+rVV10": 2.72}, "top_over_the_solid_metal_eV": {"r²SCAN+rVV10": 6.65}, "deepest_minimum_over_an_adatom_on_the_perfect_sheet_eV": {"r²SCAN+rVV10": -4.42, "HSE06+rVV10": -4.6, "rev-vdW-DF2": -4.28, "RPBE": -3.98}, "top_over_an_adatom_on_the_perfect_sheet_eV": {"r²SCAN+rVV10": -0.5, "HSE06+rVV10": -0.42, "rev-vdW-DF2": -1.38, "RPBE": -1.2}}, "landing_from_above": {"nearest_neighbours_A": {"Se": [2.67, 2.67], "In": [2.71, 2.72, 3.02]}, "guest_hirshfeld_moment_muB": 3.19, "guest_bader_charge_e": 0.37, "largest_move_of_a_sheet_atom_A": 0.62, "cell_moment_muB": {"r²SCAN+rVV10": 4.0, "HSE06+rVV10": 4.0, "rev-vdW-DF2": 4.0, "RPBE": 4.0}, "highest_filled_and_lowest_empty_level_from_the_upper_vacuum_eV": {"r²SCAN+rVV10": [-5.52, -4.6], "HSE06+rVV10": [-5.72, -4.43]}}, "landing_from_below": {"nearest_neighbours_A": {"Se": [2.43, 2.47, 2.53, 2.83], "In": [2.63]}, "guest_hirshfeld_moment_muB": 1.66, "guest_bader_charge_e": 0.99, "sheet_bonds_opened": ["In–Se from 2.65 to 3.86 Å", "In–Se from 2.64 to 3.21 Å", "In–Se from 2.64 to 3.49 Å"], "largest_move_of_a_sheet_atom_A": 1.54, "cell_moment_muB": {"r²SCAN+rVV10": 2.0, "HSE06+rVV10": 2.0, "rev-vdW-DF2": 2.0, "RPBE": 2.0}, "highest_filled_and_lowest_empty_level_from_the_upper_vacuum_eV": {"r²SCAN+rVV10": [-5.41, -4.6], "HSE06+rVV10": [-5.56, -4.39]}}, "deepest_minimum": {"nearest_neighbours_A": {"In": [2.68, 2.68, 2.68, 2.76, 2.76, 2.76], "Se": [2.83]}, "guest_hirshfeld_moment_muB": 1.46, "guest_bader_charge_e": 0.06, "largest_move_of_a_sheet_atom_A": 0.24, "cell_moment_muB": {"r²SCAN+rVV10": 2.0, "HSE06+rVV10": 2.0, "rev-vdW-DF2": 2.0, "RPBE": 2.0}, "highest_filled_and_lowest_empty_level_from_the_upper_vacuum_eV": {"r²SCAN+rVV10": [-5.58, -4.29], "HSE06+rVV10": [-5.87, -4.05]}}, "structures": {"about": "Cartesian positions in Å, from r²SCAN+rVV10, of the guest and of 24 of the sheet's atoms about its way.", "cell": [[16.03, 0.0, 0.0], [-8.015, 13.882, 0.0], [0.0, 0.0, 19.0]], "empty": ["In -1.70 0.98 1.35", "In -1.94 1.12 -1.46", "Se 0.00 0.00 -2.88", "In -3.98 4.58 1.42", "In -4.00 4.61 -1.37", "Se -1.94 3.34 2.62", "Se -2.00 3.47 -2.66", "In 0.00 -1.97 1.35", "In 0.00 -2.24 -1.46", "Se 1.92 -3.35 2.62", "In 1.70 0.98 1.35", "In 1.94 1.12 -1.46", "Se 3.86 0.01 2.62", "Se 4.01 0.00 -2.66", "In 0.00 4.62 1.38", "In 0.00 4.64 -1.40", "Se 1.94 3.34 2.62", "Se 2.00 3.47 -2.66", "Se 0.00 6.93 2.69", "Se 0.00 6.95 -2.67", "In 3.98 4.58 1.42", "In 4.00 4.61 -1.37", "Se -3.86 0.01 2.62", "Se -4.01 0.00 -2.66"], "landing_from_above": ["W 0.00 1.42 2.52", "In -2.27 0.82 1.16", "In -2.10 1.13 -1.61", "Se 0.00 0.03 -2.76", "In -4.01 4.57 1.41", "In -3.99 4.63 -1.39", "Se -1.92 3.27 2.71", "Se -2.03 3.51 -2.75", "In 0.00 -1.47 1.66", "In 0.00 -2.14 -1.14", "Se 1.94 -3.26 2.64", "In 2.27 0.82 1.16", "In 2.10 1.12 -1.61", "Se 4.19 -0.04 2.69", "Se 4.11 -0.07 -2.84", "In 0.00 4.56 1.35", "In 0.00 4.57 -1.44", "Se 1.91 3.27 2.71", "Se 2.03 3.50 -2.75", "Se 0.00 6.83 2.68", "Se 0.00 6.91 -2.65", "In 4.01 4.57 1.41", "In 3.99 4.62 -1.39", "Se -4.18 -0.03 2.69", "Se -4.11 -0.07 -2.84"], "landing_from_below": ["W 0.02 3.86 -3.27", "In -1.58 1.13 1.17", "In -1.68 0.73 -1.68", "Se 0.11 1.35 -3.60", "In -3.99 4.59 1.49", "In -4.10 4.77 -1.29", "Se -2.05 3.31 2.75", "Se -2.31 3.46 -2.70", "In -0.02 -2.81 1.19", "In -0.19 -1.88 -1.52", "Se 2.00 -3.46 2.79", "In 1.45 1.00 1.26", "In 1.99 1.27 -1.63", "Se 3.74 0.05 2.43", "Se 4.05 -0.06 -2.75", "In -0.02 4.73 1.99", "In -0.02 4.57 -0.74", "Se 2.01 3.29 2.71", "Se 2.47 3.60 -3.00", "Se -0.02 7.13 2.96", "Se -0.03 6.63 -2.68", "In 3.95 4.54 1.45", "In 4.13 4.73 -1.32", "Se -3.70 0.00 2.44", "Se -4.00 -0.13 -2.74"], "deepest_minimum": ["W 0.00 0.00 -0.12", "In -1.80 1.04 1.57", "In -2.03 1.17 -1.59", "Se 0.00 0.00 -2.96", "In -4.00 4.60 1.41", "In -4.01 4.63 -1.38", "Se -2.00 3.44 2.70", "Se -2.03 3.53 -2.73", "In 0.00 -2.08 1.57", "In 0.00 -2.34 -1.59", "Se 1.98 -3.45 2.70", "In 1.80 1.04 1.57", "In 2.03 1.17 -1.59", "Se 3.98 0.01 2.70", "Se 4.07 -0.01 -2.73", "In 0.00 4.58 1.40", "In 0.00 4.59 -1.39", "Se 2.00 3.44 2.70", "Se 2.03 3.53 -2.73", "Se 0.00 6.92 2.66", "Se 0.00 6.93 -2.65", "In 4.00 4.60 1.41", "In 4.01 4.63 -1.38", "Se -3.98 0.01 2.70", "Se -4.08 -0.01 -2.73"]}, "notes_on_the_results": {"doubts": ["The finer k-mesh moved r²SCAN+rVV10's barrier from 1.26 to 1.52 eV, so it probably depends on the cell's size too."]}, "run_times": ["relaxation with r²SCAN+rVV10 in our DFT code (4 atoms): 9 s on 8 vCPUs (AMD EPYC).", "starting structures, relaxed by the learned potential PET-MAD-S 1.6 (63 atoms): 28 s on 4 vCPUs (AMD EPYC).", "r²SCAN+rVV10 relaxations in our DFT code, with searches for lower electronic states, 28 runs (63 to 64 atoms): 47 to 1,076 s each on 16 vCPUs (AMD EPYC, Intel Xeon).", "a search for resting places and paths, by the learned potential PET-MAD-S 1.6 (64 atoms): 1,831 s on 8 vCPUs (AMD EPYC).", "r²SCAN+rVV10 climbing elastic band in our DFT code, with a search for lower electronic states at its top, 4 runs (64 atoms): 1,267 to 6,078 s each on 16 vCPUs (AMD EPYC).", "single points in our DFT code, with searches for lower electronic states, by r²SCAN+rVV10, rev-vdW-DF2, RPBE, 6 runs (1 to 64 atoms): 36 to 923 s each on 16 vCPUs (AMD EPYC).", "HSE06+rVV10 single point in our DFT code, started from r²SCAN+rVV10's, with searches for lower electronic states, 6 runs (1 to 64 atoms): 16 to 31 s each on one H200.", "single points in our DFT code, with searches for lower electronic states, by r²SCAN+rVV10 (63 atoms): 368 s on 16 vCPUs (AMD EPYC).", "r²SCAN+rVV10 relaxation of the solid metal in our DFT code (1 atoms): 9 s on 8 vCPUs (AMD EPYC)."]}